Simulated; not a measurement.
{"formula": "ZnV2O6", "space_group": "Pbcn", "property": "effective masses", "method": {"name": "r²SCAN without spin–orbit coupling or phonons, as the bare bands' conductivity masses, averaged over each edge's carriers at 300 K", "program": "The DFT code and BoltzTraP2 26.3.1"}, "notes": ["A carrier's mass is the harmonic mean over directions.", "The distance to the next band is the least at one k-point, among the states within 0.1 eV of the edge.", "Coordinates of k are in the reciprocal axes of the conventional cell.", "The remaining notes are on the crystal's structure and ground state.", "In our tests on thirteen oxides of pentavalent V, the gap in r²SCAN was from 13% narrower than the measured one to 30% wider, and more often wider."], "caution": "Some of these results are doubtful; see the notes after them.", "values": {"electron_mass_mₑ": 4.7, "electron_masses_by_direction_mₑ": {"along b": 3.8, "along c": 3.9, "along a": 8.6}, "electron_density_of_states_mass_mₑ": 5.9, "effective_density_of_conduction_states_at_300_K_per_cm3": 3.6e+20, "conduction_bottom_at": "near k = (0, 0.34, 0)", "distance_to_the_next_conduction_band_eV": 0.0, "hole_mass_mₑ": 4.0, "hole_masses_by_direction_mₑ": {"along a": 3.0, "along c": 3.4, "along b": 7.9}, "hole_density_of_states_mass_mₑ": 11, "effective_density_of_valence_states_at_300_K_per_cm3": 9e+20, "valence_top_at": "near k = (0.01, 0.16, 0)", "distance_to_the_next_valence_band_eV": 0.0}, "structure": {"cell": {"a": 13.515, "b": 5.589, "c": 4.778}, "sites": [["Zn", "4c", 0, 0.188, 0.25], ["V", "8d", 0.1627, 0.3158, 0.7464], ["O", "8d", 0.0837, 0.1247, 0.5988], ["O", "8d", 0.0984, 0.3997, 0.0516], ["O", "8d", 0.2467, 0.3645, 0.4045]], "relaxed_in": "r²SCAN", "starting_structure": "a calculated one from the Materials Cloud three-dimensional crystals database, as copied in the data set Massive Atomic Diversity"}, "ground_state": {"method": "r²SCAN", "program": "dft", "energy_above_hull_meV_per_atom": 10, "magnetic_order": "none"}, "notes_on_the_results": {"notes": ["The remaining notes are on the crystal's structure and ground state.", "Another structure of this formula, one from the Materials Project in space group C2/m, lies 6 meV per atom below the crystal."], "on_the_method": {"known_error": "We have no test on bands as narrow as its electrons' and holes', whose masses depend strongly on the functional, and whose real carriers often hop as small polarons."}}, "run_times": {"this_property": ["r²SCAN single point with band energies, 6 runs (36 atoms, 24 k-points): from 19 s (bands at 40 k-points) to 2.9 min (bands at 249 k-points) on 16 vCPUs, summing to 9.3 min.", "r²SCAN single point with band energies (36 atoms, 24 k-points, bands at 2 k-points): 26 s on 4 vCPUs (AMD EPYC).", "BoltzTraP2, band interpolation and Boltzmann transport (36 atoms, 17 bands, 768 irreducible k-points): 27 s on 4 vCPUs (Intel Xeon).", "Together these used 2.5 vCPU-hours."]}}